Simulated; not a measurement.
{"formula": "Fe2TiSb", "space_group": "Fm-3m", "property": "Mössbauer parameters", "of": {"nucleus": "121Sb"}, "method": {"name": "r²SCAN", "program": "dft", "known_error": "In our tests its isomer shifts missed 16 measured ones by 0.5 mm/s on average, and its quadrupole couplings missed 83 measured ones of various elements, three of them Sb's, by 10% in the median."}, "notes": ["The parameters are for atoms at rest. Velocities are for the γ ray of 37.13 keV. The coupling is eQVzz, for the ground level's tabulated quadrupole moment Q of −543 mb (Stone, IAEA, INDC(NDS)-0833, 2021).", "The hyperfine field rests on the calculated magnetic order, leaves out its orbital and dipolar parts, and isn't given as a value. At Sb in Pd₂MnSb it was 15% too large (Phys. Rev. C 13, OSTI 7362589).", "The isomer shift is against InSb, from the density at the nucleus by a straight line that is fitted to the measured shifts of 16 sites. In our tests that line put InSb itself at +0.47 mm/s, and not at zero. How well it ranks similar crystals hasn't been tested.", "Spin–orbit coupling is left out, which can move the gradients at and beside Sb. In our tests it moved some heavy elements' by next to nothing, and Bi's in Bi₂Se₃ by over half.", "The gradients are those of the magnetic state, whose order, uneven filling of the orbitals or slight distortion can give a site a gradient or an asymmetry that the structure's symmetry forbids.", "The remaining notes are on the crystal's structure and ground state.", "r²SCAN puts the magnetic metals Cr, Fe and Co too low in energy beside many of their compounds, so one that has been made can seem unstable, most of all where that element is among its competing phases.", "r²SCAN can give a metal moments that are too large, or that the real one lacks, and can choose the wrong order."], "caution": "The crystal's structure or ground state is in some doubt; see the notes after the results.", "structure": {"cell": {"a": 6.065}, "sites": [["Fe", "8c", 0.25, 0.25, 0.25], ["Ti", "4a", 0, 0, 0], ["Sb", "4b", 0.5, 0.5, 0.5]], "relaxed_in": "r²SCAN", "starting_structure": "a calculated one from the Open Quantum Materials Database"}, "values": {"sites": {"Sb": {"isomer_shift_mm_per_s": 4.23, "quadrupole_coupling_mm_per_s": 0.54, "Vzz_1e21_V_per_m2": -1.23, "asymmetry": 0, "Vzz_axis": "along ⟨100⟩", "contact_hyperfine_field_T": null}}}, "ground_state": {"method": "r²SCAN", "program": "dft", "energy_above_hull_meV_per_atom": 137, "magnetic_order": "antiferromagnetic"}, "notes_on_the_results": {"notes": ["At Sb the calculation gives a contact hyperfine field of zero.", "By Löwdin's projections, Sb's valence shell holds 1.46 s and 3.78 p electrons, of which the p orbital along the axis of Vzz holds 1.26 electrons, and the two across it 1.26 each on average. These counts move charge from anions to cations, so they compare only between sites with like neighbours, and to about 0.03 electron. In our tests an imbalance of under 0.2 electron followed the gradient poorly. In a few test crystals an s electron was worth about −19 mm/s of shift, and a p electron +1.", "The structure's symmetry would allow no gradient at Sb, but the magnetic order, or a distortion too slight to be shown, breaks that symmetry.", "The remaining notes are on the crystal's structure and ground state.", "In its magnetic order, a distortion strains the crystal by up to 2.4%, which is averaged out in the structure that is given."]}, "run_times": {"this_property": ["r²SCAN single point with electric field gradients, 2 runs (8 atoms, spin-polarised): 37 s (1,694 k-points) and 72 s (3,528 k-points) on 16 vCPUs (Intel Xeon).", "r²SCAN single point (8 atoms, 768 k-points, spin-polarised): 2.1 min on 4 vCPUs (Intel Xeon).", "Together these used 37 vCPU-minutes."]}}